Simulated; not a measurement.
{"formula": "Cs3Sr2Br5Cl2", "space_group": "I4/mmm", "property": "relaxed structure and formation energy", "method": {"name": "r²SCAN+rVV10", "program": "dft"}, "notes": ["A learned potential took the relaxation's first steps, and DFT finished it. No distortion of lower symmetry was looked for, except any that an order of spins or orbitals brings, so the crystal may be unstable against one.", "The hull is built from a list of measured and predicted phases of these elements, in the same method. Most of those were relaxed by a learned potential and then loosely by DFT, which in a few left the potential's cell as it was.", "A label such as Cs1 counts that element's sites, in the structure's order.", "The formation energy is relative to bcc Cs, fcc Sr (ferromagnetic in r²SCAN+rVV10, unlike the real metal; the moments lower that metal by about 8 meV per Sr atom), solid Br₂ and Cl₂ molecules.", "Our list of phases has no other structure of this formula, so none was compared.", "The gap of a halide in r²SCAN+rVV10 is typically 25 to 35% too narrow, by our tests."], "values": {"formation_energy_eV_per_atom": -2.313, "energy_above_hull_meV_per_atom": 73, "cohesive_energy_eV_per_atom": 3.67, "band_gap_eV": 4.92, "gap_is_direct": false, "least_direct_gap_eV": 5.11, "density_g_per_cm3": 3.47, "volume_Å3_per_atom": 41.66, "magnetic_order": "none", "dimensions_of_bonding": 3, "is_polar": false, "nearest_neighbours_Å": {"Sr–Cl": 2.79, "Sr–Br": 2.95, "Cs–Cl": 3.34, "Cs–Br": 3.83}, "neighbours": {"Cs1": "12 Br (8 at 4.07 and 4 at 4.17 Å) [CsBr₁₂ cuboctahedron]", "Cs2": "5 Cl (1 at 3.34 and 4 at 4.20 Å) and 4 Br at 3.83 Å", "Sr": "1 Cl at 2.79 Å and 5 Br (4 at 2.95 and 1 at 3.00 Å) [SrClBr₅ octahedron, angles 86 to 94°]", "Br1": "2 Sr at 3.00 Å (180° apart) and 4 Cs at 4.17 Å", "Br2": "2 Sr at 2.95 Å (173° apart) and 4 Cs (2 at 3.83 and 2 at 4.07 Å)", "Cl": "1 Sr at 2.79 Å and 5 Cs (1 at 3.34 and 4 at 4.20 Å)"}, "lowest_mixture_of_other_formulas": [{"formula": "CsBr", "space_group": "Pm-3m", "share_of_atoms": 0.5, "formation_energy_eV_per_atom": -2.06, "structure_is_from": "the Materials Project"}, {"formula": "SrBrCl", "space_group": "Pnma", "share_of_atoms": 0.5, "formation_energy_eV_per_atom": -2.713, "structure_is_from": "our own calculations"}], "energy_above_that_mixture_meV_per_atom": 73}, "structure": {"cell": {"a": 5.896, "c": 28.762}, "sites": [["Cs", "2a", 0, 0, 0], ["Cs", "4e", 0, 0, 0.1827], ["Sr", "4e", 0, 0, 0.3958], ["Br", "2b", 0, 0, 0.5], ["Br", "8g", 0, 0.5, 0.0978], ["Cl", "4e", 0, 0, 0.2987]], "relaxed_in": "r²SCAN+rVV10", "before_relaxation": {"source": "a calculated one from the Alexandria database", "space_group": "I4/mmm", "cell": {"a": 6.028, "c": 29.299}, "sites": [["Cs", "2a", 0, 0, 0], ["Cs", "4e", 0, 0, 0.1844], ["Sr", "4e", 0, 0, 0.3956], ["Br", "2b", 0, 0, 0.5], ["Br", "8g", 0, 0.5, 0.0992], ["Cl", "4e", 0, 0, 0.2995]]}}, "notes_on_the_results": {"notes": ["Through its 5 Br and 1 Cl, Sr shares corners with 5 Sr (Sr–Br–Sr 173 to 180°). That count leaves out Cs.", "No moments survive from a start with parallel spins.", "The band gap is indirect, from the zone-boundary point k = (0.5, 0.5, 0) to Γ. The least direct gap lies at Γ. Here k is in the reciprocal axes of the conventional cell."], "on_the_method": {"known_error": "On compounds with a large volume per atom in our tests, it missed measured formation enthalpies by 0.06 eV per atom and volumes by 1.7% on average. Its competing phases and elements may have used any of our builds. Put on one zero, their energies agreed within 0.13 meV per atom in nine of ten, but about one magnetic run in fifty ended in another state."}}, "run_times": {"relaxation_and_ground_state": ["The learned potential PET-MAD, first guess at the structure, which DFT may not use (12 atoms): 12 s on 4 vCPUs (Intel Xeon).", "r²SCAN+rVV10 single point (12 atoms, 25 k-points, spin-polarised): 16 s on 4 vCPUs (Intel Xeon).", "r²SCAN+rVV10 relaxation (12 atoms, 25 k-points, 6 steps): 22 s on 4 vCPUs (Intel Xeon).", "r²SCAN+rVV10 relaxation (12 atoms, 100 k-points, 2 steps): 5 s on 16 vCPUs (AMD EPYC).", "r²SCAN+rVV10 single point with band energies (12 atoms, 25 k-points, bands at 26 k-points): 28 s on 16 vCPUs (Intel Xeon).", "r²SCAN+rVV10 single point with band energies (12 atoms, 25 k-points, bands at 11 k-points): 14 s on 4 vCPUs (Intel Xeon).", "Together these used 13 vCPU-minutes."]}}